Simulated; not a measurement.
{"formula": "Mg6Ir3Zn", "space_group": "C2/m", "property": "plasma frequency and Fermi velocity", "method": {"name": "r²SCAN", "program": "The DFT code and BoltzTraP2 26.3.1", "known_error": "In our tests on 28 metals, its plasma frequencies missed the measured ones by 13% in the median and were mostly too high, most of all in the magnets Fe and FeSn, at 1.7 and 2.6 times the measured."}, "notes": ["BoltzTraP2 interpolated the bands from 2466 irreducible k-points. The sums over the Fermi surface are at 300 K, without spin–orbit coupling. The plasma frequency is Drude's, unscreened. All electrons are taken to have one mean free path λ, which isn't calculated. Correlations that make electrons heavier are left out."], "structure": {"cell": {"a": 10.099, "b": 4.461, "c": 8.659, "beta": 116.18}, "sites": [["Mg", "4i", 0.0447, 0, 0.7184], ["Mg", "4i", 0.2904, 0, 0.6165], ["Mg", "4i", 0.3512, 0, 0.004], ["Ir", "2a", 0, 0, 0], ["Ir", "4i", 0.2518, 0, 0.2497], ["Zn", "2d", 0, 0.5, 0.5]], "relaxed_in": "r²SCAN", "starting_structure": "a calculated one from the Alexandria database"}, "values": {"plasma_frequency_eV": 3.23, "rms_fermi_velocity_1e5_m_per_s": 4.0, "resistivity_times_mean_free_path_1e-16_ohm_m2": 22.0, "lowest_plasma_frequency_eV": 2.28, "highest_plasma_frequency_eV": 4.0, "resistivity_times_mean_free_path_along_best_axis_1e-16_ohm_m2": 15.4, "resistivity_times_mean_free_path_along_worst_axis_1e-16_ohm_m2": 36.3}, "ground_state": {"method": "r²SCAN", "program": "dft", "energy_above_hull_meV_per_atom": 84, "magnetic_order": "none"}, "notes_on_the_results": {"notes": ["The plasma frequency is 4.00 eV at 19° from the normal to the bc plane, 3.16 along b and 2.28 at 19° from c, with a root mean square of 3.23. On their own k-mesh, these sums have 0.44 states per eV and atom at the Fermi level.", "The resistivity times λ is 15.4 × 10⁻¹⁶ Ω m² at 17° from the normal to the bc plane, 22.6 along b and 36.3 at 17° from c, with a harmonic mean of 22.0."]}, "run_times": {"this_property": ["r²SCAN single point with band energies, 8 runs (10 atoms, 288 k-points): from 7 s (bands at 124 k-points) to 31 s (bands at 1,233 k-points) on 16 vCPUs, summing to 2.0 min.", "BoltzTraP2, band interpolation and Boltzmann transport, 4 runs (10 atoms): from 5 s (5 bands, 124 irreducible k-points) to 39 s (6 bands, 2,466 irreducible k-points) on 4 vCPUs (AMD EPYC), summing to 58 s.", "Together these used 35 vCPU-minutes."]}}